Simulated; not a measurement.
{"formula": "CrFeIr", "space_group": "P-6m2", "property": "optical response and colour of a metal", "method": {"name": "r²SCAN", "program": "dft", "known_error": "In our tests on 21 metals, its reflectance near 633 nm missed the measured one by 4 percentage points in the median, but by 19 to 28 in copper, TiN and AuAl₂, and in an earlier test by 38 in VN."}, "notes": ["The spectrum is that of independent particles, without local fields or spin–orbit coupling. The free electrons' damping isn't calculated, but taken as 0.1 eV. The transitions between bands are smeared by 0.1 eV, and their lifetimes, which would smooth peaks and dips, are left out.", "A reflectance is a flat surface's at normal incidence, and the colour is that of its mirror reflection in daylight. They and ε are means over polarisations. The film is free-standing and has that mean ε, and the sunlight is AM1.5G. The sphere is far smaller than the wavelength, and a value for a range is a mean over photon energy.", "These are the figures of the magnetic order that is given, and can change much with that order. The plasma energy and colour can be far off if the moments are false.", "The lowest plasmon is taken as the first energy at which ε₁ rises through zero with an ε₂ under 2, or under 5 if that zero is sharp.", "The remaining notes are on the crystal's structure and ground state.", "r²SCAN puts the magnetic metals Cr, Fe and Co too low in energy beside many of their compounds, so one that has been made can seem unstable, most of all where that element is among its competing phases.", "r²SCAN can give a metal moments that are too large, or that the real one lacks, and can choose the wrong order.", "r²SCAN's large moments on Cr made several metals' volumes over 5% too large in our tests."], "values": {"unscreened_plasma_energy_of_free_electrons_eV": 2.82, "least_unscreened_plasma_energy_over_polarisations_eV": 2.37, "polarisation_of_plasmon_and_onset": "along c", "lowest_plasmon_eV": null, "interband_onset_eV": null, "reflectance_percent": {"450 nm": 62, "550 nm": 62, "633 nm": 60, "650 nm": 61}, "permittivity_at_633_nm": {"ε1": 9.3, "ε2": 37}, "interband_ε2": {"0.5 eV": 40, "0.75 eV": 35, "1 eV": 36, "1.25 eV": 35, "1.5 eV": 35, "2 eV": 35, "3 eV": 29, "5 eV": 9.3}, "colour_CIELAB": {"L*": 82, "a*": -2, "b*": -1, "C*": 2}, "sunlight_absorbed_by_an_opaque_piece_percent": 39, "daylight_through_a_10_nm_film_percent": 11, "width_of_hyperbolic_range_eV": 0.0, "absorption_of_a_small_sphere_in_water_um2_per_um3": {"400 to 700 nm": 7.5, "700 to 1350 nm": 2.4}, "mean_interband_ε2_from_800_to_2500_nm": 36}, "structure": {"cell": {"a": 4.137, "c": 2.636}, "sites": [["Cr", "1a", 0, 0, 0], ["Fe", "1c", "1/3", "2/3", 0], ["Ir", "1f", "2/3", "1/3", 0.5]], "relaxed_in": "r²SCAN", "starting_structure": "a calculated one from the Alexandria database"}, "ground_state": {"method": "r²SCAN", "program": "dft", "energy_above_hull_meV_per_atom": 88, "magnetic_order": "antiferromagnetic"}, "notes_on_the_results": {"notes": ["The free electrons' plasma energy is 2.82 eV (2.4 across c and 3.6 along c). The plasmon is given for light polarised along c, where the crystal conducts best. That polarisation's ε₁ first rises through zero at 0.55 eV, but with an ε₂ of 65 that is too damped to count as a plasmon. That polarisation has no plasmon up to 24 eV.", "Up to 8 eV, the mean ε₂ of the transitions between bands has local peaks of 44 at 1.7 eV and 39 at 2.4 eV. For light polarised along c, the ε₂ of the transitions between bands is already over 1 at 0.3 eV, the lowest energy that is looked at, so no onset is given.", "At 633 nm, depending on the polarisation, it reflects 58% across c and 64% along c, a contrast of 6 points.", "The absorption of a small sphere of it in water has no strong, clear peak between 0.5 and 5 eV, but rises to 56 μm² per μm³ by 5 eV. The sphere's plasmon needs ε₁ near −3.5 and a small ε₂.", "From 2.02 eV to 2.63 eV, ε₁ is negative for one polarisation and positive for another, and that is the widest of several such stretches. But to count as hyperbolic it has to be larger in size than ε₂ in both, and no such range is 0.05 eV wide. Within that stretch it comes nearest at 2.45 eV, where ε is 8.0 + 44i across c and −5.0 + 28i along c."]}, "run_times": {"this_property": ["r²SCAN single point with independent-particle optics (6 atoms, 1,440 k-points, 104 bands, k·p interpolation between the k-points, spin-polarised): 3.7 min on 4 vCPUs (AMD EPYC)."]}}